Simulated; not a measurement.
{"formula": "ErCuAl", "space_group": "P-62m", "property": "orbital make-up of the electronic states", "method": {"name": "r²SCAN, with Löwdin's projections of the states", "program": "our DFT code", "known_error": "In our tests on 61 crystals, our DFT code and VASP agreed within 0.05 eV on a centre and 1 point on a share nine times in ten, but another choice of orbitals often changes a share by 10 to 60% of itself, and typically moves a centre by 0.1 eV, or by 0.3 for an early metal's d and 0.7 for a metal's p."}, "notes": ["Our DFT code projects the states on free atoms' orbitals, made orthogonal by Löwdin's method, and our own script averages over energy, so counts and shares are approximate.", "A shell's centre is the mean energy of the middle 80% of its filled states, over all its element's atoms, and its marks are the means around their 10% and 90% points. Its count includes its share of the bonds, so a formally empty shell has one too.", "Energies are from the Fermi level, and states are counted down to −12 eV, or −17 for Er 5d and Al 3p. A shell may have gaps between its marks, so its centre is a mean and needn't be a level. Weight in a distant band can pull a mark far out, and the centre too.", "Densities of states are of both spins, and are converged to about 5%, except beside narrow peaks and in dips. Those at the Fermi level are averaged over about 0.1 eV, so beside a steep edge they take in its tail.", "The rest of the states lies in shells that aren't named, such as most elements' outer s, or in no orbital, as between the atoms. Most metals' empty p shells aren't projected on, so their neighbours' counts and shares take in part of that weight.", "The d shell of Er is wide enough to take in part of the neighbours' states, so its weight in the filled states and at the Fermi level can be too high.", "The remaining notes are on the crystal's structure and ground state.", "Er is calculated as trivalent, with its 4f electrons held in the core, so their moment and levels are left out. Its PAW file is pslibrary's, regenerated with an added f projector that was set by agreement with VASP."], "caution": "The crystal's structure or ground state is in some doubt; see the notes after the results.", "structure": {"cell": {"a": 6.949, "c": 3.957}, "sites": [["Er", "3f", 0.4151, 0, 0], ["Cu", "1a", 0, 0, 0], ["Cu", "2d", "1/3", "2/3", 0.5], ["Al", "3g", 0.7647, 0, 0.5]], "relaxed_in": "r²SCAN", "starting_structure": "a calculated one from the Materials Project"}, "values": {"filled_shells": {"Er 5d": {"electrons_per_atom": 2.2, "centre_eV": -2.23, "lower_mark_eV": -5.1, "upper_mark_eV": -0.3}, "Cu 3d": {"electrons_per_atom": 9.7, "centre_eV": -3.54, "lower_mark_eV": -4.1, "upper_mark_eV": -2.9}, "Al 3p": {"electrons_per_atom": 2.5, "centre_eV": -2.63, "lower_mark_eV": -6.0, "upper_mark_eV": -0.4}}, "states_at_the_fermi_level_per_eV_per_atom": 0.58, "mean_states_per_eV_per_atom_in_ranges_from_the_fermi_level": {"−1.5 to 0 eV": 0.56, "−0.3 to 0 eV": 0.56, "0 to 0.3 eV": 0.47, "0 to 1.5 eV": 0.42}, "shares_at_the_fermi_level_percent": {"Er 5d": 49, "Al 3p": 29, "Cu 3d": 5, "the rest": 16}, "states_at_the_fermi_level_per_eV_per_atom_of_its_element": {"Er 5d": 0.85, "Cu 3d": 0.093, "Al 3p": 0.51}}, "ground_state": {"method": "r²SCAN", "program": "our DFT code", "energy_above_hull_meV_per_atom": 0, "magnetic_order_without_4f_moments": "none"}, "notes_on_the_results": {"notes": ["Within 1.5 eV of the Fermi level the density of states, per eV and atom and averaged over about 0.1 eV, is highest (0.67) at −1.10 eV. It stays above half of that from −1.88 to +0.88 eV, which reaches beyond those 1.5 eV. Within 1.5 eV of the Fermi level it is lowest (0.30) at +0.95 eV.", "The remaining notes are on the crystal's structure and ground state.", "Learned potentials relaxed some other structures of this formula and put them higher, and DFT didn't calculate them, so one may still be lower."]}, "run_times": {"this_property": ["Our DFT code, r²SCAN single point with density of states (9 atoms, 324 k-points, 2,057-point k-mesh for the density of states): 22 s on 16 vCPUs (AMD EPYC)."]}}